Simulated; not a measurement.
{"formula": "SrLaAuSi3", "space_group": "Fmmm", "property": "orbital make-up of the electronic states", "method": {"name": "r²SCAN, with Löwdin's projections of the states", "program": "our DFT code", "known_error": "In our tests on 61 crystals, our DFT code and VASP agreed within 0.05 eV on a centre and 1 point on a share nine times in ten, but another choice of orbitals often changes a share by 10 to 60% of itself, and typically moves a centre by 0.1 eV, or by 0.3 for an early metal's d and 0.7 for a metal's p."}, "notes": ["Our DFT code projects the states on free atoms' orbitals, made orthogonal by Löwdin's method, and our own script averages over energy, so counts and shares are approximate.", "A shell's centre is the mean energy of the middle 80% of its filled states, over all its element's atoms, and its marks are the means around their 10% and 90% points. Its count includes its share of the bonds, so a formally empty shell has one too.", "Energies are from the Fermi level, and states are counted down to −12 eV, or −17 for La 5d and Si 3p. A shell may have gaps between its marks, so its centre is a mean and needn't be a level. Weight in a distant band can pull a mark far out, and the centre too.", "Densities of states are of both spins, and are converged to about 5%, except beside narrow peaks and in dips. Those at the Fermi level are averaged over about 0.1 eV, so beside a steep edge they take in its tail.", "The rest of the states lies in shells that aren't named, such as most elements' outer s, or in no orbital, as between the atoms. Most metals' empty p shells aren't projected on, so their neighbours' counts and shares take in part of that weight.", "The empty d shell of Sr is projected on for the shares, and not for the counts.", "The d shells of Sr and La are wide enough to take in part of the neighbours' states, so their weight in the filled states and at the Fermi level can be too high.", "The f shell of La is empty in the free atom, so its count is mixed in from other states, and its weight in the filled states and at the Fermi level depends much on the projection.", "These states are calculated without spin–orbit coupling, which would split Au 5d."], "structure": {"cell": {"a": 8.333, "b": 9.093, "c": 14.487}, "sites": [["Sr", "8f", 0.25, 0.25, 0.25], ["La", "8h", 0, 0.2428, 0], ["Au", "8i", 0, 0, 0.3325], ["Si", "8i", 0, 0, 0.1622], ["Si", "16n", 0.2466, 0, 0.0809]], "relaxed_in": "r²SCAN", "starting_structure": "a calculated one from the Open Quantum Materials Database"}, "values": {"filled_shells": {"La 5d": {"electrons_per_atom": 2.3, "centre_eV": -2.44, "lower_mark_eV": -7.9, "upper_mark_eV": -0.3}, "La 4f": {"electrons_per_atom": 0.2, "centre_eV": -2.07, "lower_mark_eV": -6.1, "upper_mark_eV": -0.2}, "Au 5d": {"electrons_per_atom": 9.6, "centre_eV": -5.65, "lower_mark_eV": -6.8, "upper_mark_eV": -4.3}, "Si 3p": {"electrons_per_atom": 3.1, "centre_eV": -3.38, "lower_mark_eV": -7.3, "upper_mark_eV": -1.2}}, "states_at_the_fermi_level_per_eV_per_atom": 0.42, "mean_states_per_eV_per_atom_in_ranges_from_the_fermi_level": {"−1.5 to 0 eV": 0.35, "−0.3 to 0 eV": 0.37, "0 to 0.3 eV": 0.41, "0 to 1.5 eV": 0.47}, "shares_at_the_fermi_level_percent": {"La 5d": 36, "Sr 4d": 25, "Si 3p": 19, "La 4f": 3, "Au 5d": 2, "the rest": 14}, "states_at_the_fermi_level_per_eV_per_atom_of_its_element": {"Sr 4d": 0.62, "La 5d": 0.91, "La 4f": 0.082, "Au 5d": 0.062, "Si 3p": 0.16}}, "ground_state": {"method": "r²SCAN", "program": "our DFT code", "energy_above_hull_meV_per_atom": 0, "magnetic_order": "none"}, "notes_on_the_results": {"notes": ["Within 1.5 eV of the Fermi level the density of states, per eV and atom and averaged over about 0.1 eV, is highest (0.81) at +1.25 eV. Within 1.5 eV of the Fermi level it is lowest (0.15) at −0.65 eV."]}, "run_times": {"this_property": ["Our DFT code, r²SCAN single point with density of states, 2 runs (12 atoms, 7×7×7 k-mesh, 12×12×12 k-mesh for the density of states): 47 s each on 16 vCPUs (AMD EPYC).", "Of these, the runs added for the analysis of the shells (methods run: r²SCAN) used 13 vCPU-minutes.", "Of these, the runs added for the analysis of the Fermi level (methods run: r²SCAN) used 13 vCPU-minutes.", "A calculation may also rest on runs that weren't added for it."]}}